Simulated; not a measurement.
{"formula": "RhV3O9", "space_group": "C2/c", "property": "spin–orbit splittings at the band edges", "method": {"name": "r²SCAN with spin–orbit coupling", "program": "dft", "known_error": "In our tests on 11 semiconductors with no atom heavier than tellurium, r²SCAN's split-off energies were typically 5% under the measured ones (in Carrier and Wei, arXiv:cond-mat/0403409), while its gaps are usually too narrow, and its spin splittings have had only one test against measurement (Sakano et al., arXiv:1205.3005)."}, "notes": ["The bands, and so the gap, were made self-consistent with spin–orbit coupling, with no atom moved.", "The crystal has an inversion, which with time reversal keeps every level twofold, so no band's spins are split.", "Coordinates of k are in the reciprocal axes of the conventional cell."], "caution": "The crystal's structure or ground state is in some doubt; see the notes after the results.", "values": {"r²SCAN_gap_without_the_coupling_eV": 0.97, "r²SCAN_gap_with_the_coupling_eV": 0.96, "valence_top_at": "zone-boundary point k = (0.5, 0.5, −0.5)", "conduction_bottom_at": "Γ", "valence_spin_splitting_meV": 0, "valence_spin_splitting_coefficient_α_eV_Å": 0, "conduction_spin_splitting_meV": 0, "conduction_spin_splitting_coefficient_α_eV_Å": 0}, "structure": {"cell": {"a": 13.935, "b": 6.967, "c": 9.969, "beta": 125.88}, "sites": [["Rh", "4c", 0.25, 0.25, 0], ["V", "4e", 0, 0.4777, 0.25], ["V", "8f", 0.1231, 0.101, 0.1824], ["O", "4a", 0, 0, 0], ["O", "8f", 0.075, 0.3292, 0.1974], ["O", "8f", 0.1002, 0.3889, 0.9119], ["O", "8f", 0.1611, 0.0361, 0.8431], ["O", "8f", 0.2353, 0.1239, 0.1666]], "relaxed_in": "r²SCAN", "starting_structure": "a calculated one from the Alexandria database"}, "ground_state": {"method": "r²SCAN", "program": "dft", "energy_above_hull_meV_per_atom": 3, "magnetic_order": "none"}, "notes_on_the_results": {"notes": ["Without the coupling, neither edge is a threefold level that lies clear of the other bands, so no split-off energy is given.", "The remaining notes are on the crystal's structure and ground state.", "In our tests on compounds of Rh, Ir, Pd, Pt or Au with oxygen or a halogen, so narrow a gap in r²SCAN was typically 45 to 65% narrower than HSE06's, which may itself be too wide."]}, "run_times": {"this_property": ["r²SCAN+SOC single point with band energies (26 atoms, 45 k-points, with a search for the band edges over many further k-points): 34 s on 16 vCPUs (AMD EPYC)."]}}